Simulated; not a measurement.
{"title": "Mg (adatom) + Al (top layer) → Mg (top layer) + Al (adatom), on AlAs(110), with its path", "sort": "an adatom's exchange into the top layer", "process": "epitaxy on AlAs from the vapour, or its doping, pretreatment or contamination", "equation": "Mg (adatom) + Al (top layer) → Mg (top layer) + Al (adatom)", "surface": "AlAs(110): unreconstructed, and the face of cleavage rather than the usual one of growth. It is clean. Before the step it holds one adatom, in the lowest place that was found outside the top layer. The displaced atom ends wherever the lowest path that was found leaves it, which needn't be its own lowest place.", "series": [{"series": "an adatom's exchange into the top layer, as the dopant changes (its sublattice: cation sites; crystal: AlAs; face: (110); cover: none)", "what_changes": "the dopant", "here": "Mg"}, {"series": "an adatom's exchange into the top layer, as the crystal changes (dopant: Mg; its sublattice: cation sites; face: (110); cover: none)", "what_changes": "the crystal", "here": "AlAs"}], "method": {"slab": "The slab has 5 atomic layers, and was built at the bulk's r²SCAN+rVV10 lattice constants. Its lowest layer is held, as is the underside's ending of H. The top's reconstruction and cover were chosen, and weren't tested against others. For this record DFT relaxed all but the 24 held atoms of the slab's 73 (Al₃₀MgAs₃₀H₁₂), in a periodic cell of 12.02 by 11.33 Å at 90° (1.36 nm²) that is 25 Å high.", "dft": "Plane-wave PAW DFT in our DFT code, with a cutoff of 510 eV (around which the plane waves fade out), a 2×2 mesh of k-points shifted from Γ by 0.5 and 0.5 of a step, Gaussian smearing of 0.02 eV and a dipole correction. Structures were converged on r²SCAN+rVV10's own forces, to 0.03 eV/Å unless a doubt says otherwise, by our optimiser, in which a learned potential only chooses the next point. Each energy is then a single point with a search for lower electronic states, magnetic ones included. The values in HSE06-D3(BJ), rev-vdW-DF2 and RPBE are such single points on r²SCAN+rVV10's structures, and not those methods' own minima or saddles. RPBE has no dispersion term, so can put a state that dispersion binds, as it does a large adsorbed molecule, far too high.", "search": "Paths were searched with the potential PET-MAD (PET-MAD-S 1.6, learned from r²SCAN without spin), with D3(BJ) added. It relaxed 32 chains of images to 1 given end, and found 32 paths, repeats included. This band was aimed at an end that was built by rule, with the displaced atom in the next trough. Bands to other ends gave a higher path. 3 of the lowest paths were then tried in DFT. The record gives one that runs downhill from the gas if there is one, and otherwise the lowest, preferring those without side reactions. Each saddle has a negative curvature in DFT, and was followed down on both sides. A lower path, or another reaction altogether, may exist.", "zero_point_terms": "They are harmonic, from the vibrations of 7 atoms at and around the reacting bonds, with all the others held. Each is for r²SCAN+rVV10's own states, and needn't suit a method whose value is between others.", "warnings": "The optimiser's points go through the program's interface for dynamics, which can warn of a trajectory's energy whenever the search jumps to an unrelated structure. A real change of electronic state at a given structure shows against its single point, and is then listed as a doubt."}, "known_errors": ["This sort of step hasn't been checked against measurements. Where 17 of our saddles' energies from the gas were set against experiments, mostly for small molecules on silicon and metals, r²SCAN+rVV10 was off by 0.38 eV on average (70% of their mean size), and too low in 16. On the same structures the error was 0.30 eV (55%) in rev-vdW-DF2, 0.28 eV (51%) in RPBE.", "In 94 random steps of this kind, a second search with two to four times the tries found a path more than 0.1 eV lower, or one with no barrier, in 6, where barriers averaged 1.0 eV. Six slower ones hadn't ended, and neither search can find a mechanism that wasn't among its routes.", "On our structures, mostly of non-metals, VASP's single points repeated 133 of r²SCAN+rVV10's barriers to 0.008 eV on average (1% of their mean size), and 159 reaction energies to 0.012 eV (1%). A finer k-mesh moved such values by under 0.01 eV on average (under 1%), and by 0.17 eV at most.", "Energies are electronic ones, extrapolated to no smearing, with no zero-point, thermal or entropy terms and no spin–orbit coupling. They hold for this slab and coverage, and the slab's size wasn't varied for this case."], "reacting_bonds": {"site_and_mechanism": "the Mg adatom takes a top Al atom's place, and pushes it out onto the surface"}, "outcome": "One saddle was found on the path.", "values": [{"quantity": "barrier", "definition": "The energy of the saddle less that of the surface before the step.", "eV": {"r²SCAN+rVV10": 1.5, "HSE06-D3(BJ)": 1.6, "rev-vdW-DF2": 1.38, "RPBE": 1.34}, "agreement": "The slab's 3 methods with dispersion span 0.22 eV, or 15% of r²SCAN+rVV10's value.", "zero_point_term_to_add_eV": {"r²SCAN+rVV10": -0.02}}, {"quantity": "reverse barrier", "definition": "The energy of the saddle less that of the path's end.", "eV": {"r²SCAN+rVV10": 1.39, "HSE06-D3(BJ)": 1.46, "rev-vdW-DF2": 1.23, "RPBE": 1.22}, "agreement": "The slab's 3 methods with dispersion span 0.23 eV, or 17% of r²SCAN+rVV10's value.", "zero_point_term_to_add_eV": {"r²SCAN+rVV10": -0.02}}, {"quantity": "reaction energy", "definition": "The energy of the path's end less that of the surface before the step. It's negative where the step releases energy. The product is the minimum in which this path ends, and may not be the lowest.", "eV": {"r²SCAN+rVV10": 0.11, "HSE06-D3(BJ)": 0.14, "rev-vdW-DF2": 0.15, "RPBE": 0.12}, "agreement": "The slab's 3 methods with dispersion agree on the sign, and span 0.04 eV, or 36% of r²SCAN+rVV10's value. RPBE, without dispersion, has the same sign as r²SCAN+rVV10.", "zero_point_term_to_add_eV": {"r²SCAN+rVV10": 0.0}}, {"quantity": "reaction energy to the lowest product found", "definition": "The same equation's energy, to the lowest product of a separate search over sites and conformers, which a learned potential proposed and DFT relaxed. No path to that product was calculated. This case's series take this value. In it Al2 is bonded to As11, Al9, As12 and As21; Mg73 is bonded to As10, As14 and As11.", "eV": {"r²SCAN+rVV10": -0.28, "HSE06-D3(BJ)": -0.29, "rev-vdW-DF2": -0.2, "RPBE": -0.23}, "agreement": "The slab's 3 methods with dispersion agree on the sign, and span 0.09 eV, or 32% of r²SCAN+rVV10's value. RPBE, without dispersion, has the same sign as r²SCAN+rVV10."}], "rate_constants": {"about": "log₁₀ of rates in s⁻¹ over one saddle at one site, by harmonic transition-state theory. Each takes its method's energies, and r²SCAN+rVV10's quantum vibrations of the atoms that the zero-point terms cover, with those under 50 cm⁻¹ raised to that. The spread is that of the methods with dispersion. It isn't the whole error, since tunnelling, other paths, anharmonic motion and the other atoms' entropy are left out. None is given where a barrier is too low for the theory, or from a molecule that the method binds by under 3kT. They haven't been checked against measurements, and aren't rates of growth or etching.", "tables": [{"of": "From the surface before the step over the saddle.", "rates": [{"celsius": 400, "log10_per_second": {"r²SCAN+rVV10": 2.1, "HSE06-D3(BJ)": 1.4, "rev-vdW-DF2": 3.0, "RPBE": 3.3}, "spread_in_decades": 1.6}, {"celsius": 550, "log10_per_second": {"r²SCAN+rVV10": 4.2, "HSE06-D3(BJ)": 3.5, "rev-vdW-DF2": 4.9, "RPBE": 5.1}, "spread_in_decades": 1.4}, {"celsius": 700, "log10_per_second": {"r²SCAN+rVV10": 5.6, "HSE06-D3(BJ)": 5.0, "rev-vdW-DF2": 6.2, "RPBE": 6.4}, "spread_in_decades": 1.2}]}, {"of": "Backwards from the path's end over the saddle.", "rates": [{"celsius": 400, "log10_per_second": {"r²SCAN+rVV10": 2.6, "HSE06-D3(BJ)": 2.1, "rev-vdW-DF2": 3.8, "RPBE": 3.8}, "spread_in_decades": 1.7}, {"celsius": 550, "log10_per_second": {"r²SCAN+rVV10": 4.5, "HSE06-D3(BJ)": 4.0, "rev-vdW-DF2": 5.4, "RPBE": 5.5}, "spread_in_decades": 1.4}, {"celsius": 700, "log10_per_second": {"r²SCAN+rVV10": 5.8, "HSE06-D3(BJ)": 5.4, "rev-vdW-DF2": 6.6, "RPBE": 6.6}, "spread_in_decades": 1.2}]}]}, "states": {"about": "All of these are r²SCAN+rVV10's, unless a key names another method. An atom's number is its place in the cell, and a bonded neighbour is any atom within about 1.3 times the sum of the covalent radii, which at a saddle can be a mere contact. Energies count from the surface before the step, with any arriving gas far away. An imaginary wavenumber is from DFT's curvature along a direction that the optimiser's model gave, so its size is a lower limit. A slab's gap and edges are those of the whole thin slab at its k-points, surface states and underside included, so they aren't the material's own. Those points omit Γ, so they can overstate even the slab's gap, and serve only to compare states. The dipole is the whole cell's, and is positive where its positive end is on top.", "in_order": [{"state": "the surface before the step", "is": "a minimum", "energy_eV": 0.0, "bonded_neighbours_Å": {"Al8": "As5 2.49, As4 2.49, As20 2.54, Mg73 2.68", "Mg73": "Al8 2.68, As11 2.80, As10 2.80"}, "bader_charges_e": {"Al8": 1.02, "Mg73": 1.26}, "gap_eV": {"r²SCAN+rVV10": 1.01, "HSE06-D3(BJ)": 1.34}, "band_edges_from_the_vacuum_eV": {"r²SCAN+rVV10": {"highest_filled": -4.65, "lowest_empty": -3.64}, "HSE06-D3(BJ)": {"highest_filled": -4.83, "lowest_empty": -3.49}}, "dipole_e_Å": 0.27}, {"state": "the path's start", "is": "a minimum", "energy_eV": 0.0}, {"state": "the saddle", "is": "a saddle", "energy_eV": 1.5, "imaginary_wavenumber_per_cm": 66, "bonded_neighbours_Å": {"Al8": "As4 2.42, As5 2.72, Mg73 2.79", "Mg73": "As20 2.50, As5 2.65, As11 3.12, Al8 2.79"}, "bader_charges_e": {"Al8": 0.63, "Mg73": 1.56}, "gap_eV": {"r²SCAN+rVV10": 1.39, "HSE06-D3(BJ)": 1.71}, "dipole_e_Å": 0.2, "other_bonds_since_the_reactants": "As5–Mg73 and As20–Mg73 formed, and Al8–As20 and As10–Mg73 parted"}, {"state": "the path's end", "is": "a minimum", "energy_eV": 0.11, "bonded_neighbours_Å": {"Al8": "As4 2.59, As5 2.60, As14 2.92, Al2 2.64", "Mg73": "As20 2.48, As5 2.57, As4 2.57"}, "bader_charges_e": {"Al8": 0.8, "Mg73": 1.57}, "gap_eV": {"r²SCAN+rVV10": 1.57, "HSE06-D3(BJ)": 1.89}, "dipole_e_Å": 0.24, "other_bonds_since_the_reactants": "Al2–Al8, As4–Mg73, As5–Mg73, Al8–As14 and As20–Mg73 formed, and Al8–As20, Al8–Mg73, As10–Mg73 and As11–Mg73 parted"}]}, "structures": {"about": "Positions in Å of the reacting groups and the atoms that hold them, with the vacuum along +z. The slab is periodic in its plane, so two bonded atoms may be printed a cell apart. The minima and saddles are r²SCAN+rVV10's.", "the path's start": "Al2 4.01 10.99 14.75; As4 2.01 4.01 15.55; As5 6.00 4.01 15.55; Al8 4.01 5.49 15.40; As10 2.06 9.73 15.43; As11 5.95 9.73 15.43; As14 4.01 1.46 13.21; As20 4.01 6.92 13.30; Mg73 4.00 7.98 16.42", "the saddle": "Al2 3.95 10.77 14.83; As4 2.11 4.20 15.34; As5 6.03 4.10 15.57; Al8 3.79 4.62 17.04; As10 1.96 9.62 15.52; As11 5.95 9.51 15.40; As14 4.04 1.34 13.34; As20 3.99 7.09 13.17; Mg73 4.98 6.54 15.40", "the path's end": "Al2 4.01 11.11 15.18; As4 2.00 3.88 15.51; As5 6.02 3.86 15.52; Al8 4.00 2.30 15.96; As10 2.01 9.73 15.54; As11 6.00 9.73 15.54; As14 4.01 1.32 13.21; As20 4.01 7.14 13.24; Mg73 4.02 5.40 15.02"}, "run_times": ["relaxations with the learned potential PET-MAD and D3(BJ), 6 runs (73 atoms): 24 to 107 s each on 8 vCPUs (AMD EPYC).", "r²SCAN+rVV10 relaxation in our DFT code, with the learned potential PET-MAD choosing the steps, 7 runs (73 atoms): 44 to 245 s each on 16 vCPUs (AMD EPYC, Intel Xeon).", "r²SCAN+rVV10 single point in our DFT code, with a search for lower electronic states, 45 runs (73 atoms): 67 to 996 s each on 16 vCPUs (AMD EPYC, AMD EPYC 9755, Intel Xeon, Intel Xeon 6975P-C).", "search for the step's paths with the learned potential PET-MAD and D3(BJ), 2 runs (73 atoms): 1,777 to 3,897 s each on 16 vCPUs (AMD EPYC).", "r²SCAN+rVV10 search for saddles and their ends in our DFT code, with the learned potential PET-MAD choosing the steps, 4 runs (73 atoms): 1,848 to 42,498 s each on 16 vCPUs (AMD EPYC, Intel Xeon).", "rev-vdW-DF2 single point in our DFT code, with a search for lower electronic states, 3 runs (73 atoms): 143 to 371 s each on 16 vCPUs (Intel Xeon).", "RPBE single point in our DFT code, with a search for lower electronic states, 3 runs (73 atoms): 71 to 191 s each on 16 vCPUs (AMD EPYC, Intel Xeon).", "HSE06-D3(BJ) single point in our DFT code, with a search for lower electronic states (73 atoms): 424 s on 16 vCPUs (AMD EPYC).", "rev-vdW-DF2 single points on 7 structures in our DFT code, with a search for lower electronic states (73 atoms): 807 s on 16 vCPUs (AMD EPYC).", "RPBE single points on 7 structures in our DFT code, with a search for lower electronic states (73 atoms): 549 s on 16 vCPUs (AMD EPYC).", "HSE06-D3(BJ) single points on 7 structures in our DFT code, with a search for lower electronic states (73 atoms): 6,419 s on 16 vCPUs (Intel Xeon 6975P-C).", "r²SCAN+rVV10 force constants by finite differences in our DFT code, 11 runs (73 atoms): 428 to 5,308 s each on 16 vCPUs (AMD EPYC, Intel Xeon).", "HSE06-D3(BJ) single point in our DFT code, with a search for lower electronic states, 2 runs (73 atoms): 18 to 21 s each on one H100.", "rev-vdW-DF2 single points on 2 structures in our DFT code, with a search for lower electronic states (73 atoms): 440 s on 16 vCPUs (Intel Xeon).", "RPBE single points on 2 structures in our DFT code, with a search for lower electronic states (73 atoms): 222 s on 16 vCPUs (AMD EPYC).", "HSE06-D3(BJ) single points on 2 structures in our DFT code, with a search for lower electronic states (73 atoms): 39 s on one H100.", "ωB97M-V single point in our DFT code, with a search for lower electronic states (73 atoms): 50 s on one H100."]}